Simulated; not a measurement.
{"formula": "TiNbMo6", "space_group": "Amm2", "property": "relaxed structure and formation energy", "method": {"name": "r²SCAN", "program": "dft", "known_error": "On alloys and other crystals with few anions or none in our tests, it missed measured formation enthalpies by 0.05 eV per atom and volumes by 1.5% on average. Its competing phases and elements may have used any of our builds. Put on one zero, their energies agreed within 0.13 meV per atom in nine of ten, but about one magnetic run in fifty ended in another state."}, "notes": ["A learned potential took the relaxation's first steps, and DFT finished it. No distortion of lower symmetry was looked for, except any that an order of spins or orbitals brings, so the crystal may be unstable against one.", "The hull is built from a list of measured and predicted phases of these elements, in the same method. Most of those were relaxed by a learned potential and then loosely by DFT, which in a few left the potential's cell as it was.", "In our tests the cohesive energies of 22 transition metals missed by 0.4 eV per atom on average, and a compound carries its elements' errors in proportion.", "The states at the Fermi level are averaged over about 0.1 eV.", "A label such as Mo1 counts that element's sites, in the structure's order.", "The formation energy is relative to ω-Ti (lower in r²SCAN than its usual form), bcc Nb and bcc Mo."], "caution": "Some of these results are doubtful; see the notes after them.", "structure": {"cell": {"a": 4.475, "b": 6.335, "c": 8.951}, "sites": [["Ti", "2a", 0, 0, 0], ["Nb", "2b", 0.5, 0, 0.2476], ["Mo", "2a", 0, 0, 0.5001], ["Mo", "2b", 0.5, 0, 0.7524], ["Mo", "4d", 0, 0.247, 0.7504], ["Mo", "4e", 0.5, 0.248, 0.4995]], "relaxed_in": "r²SCAN", "before_relaxation": {"source": "a calculated one from the Alexandria database", "space_group": "Amm2", "cell": {"a": 4.494, "b": 6.369, "c": 8.978}, "sites": [["Ti", "2a", 0, 0, 0], ["Nb", "2b", 0.5, 0, 0.2481], ["Mo", "2a", 0, 0, 0.5004], ["Mo", "2b", 0.5, 0, 0.7521], ["Mo", "4d", 0, 0.2468, 0.7504], ["Mo", "4e", 0.5, 0.2482, 0.4997]]}}, "values": {"formation_energy_eV_per_atom": -0.102, "energy_above_hull_meV_per_atom": 27, "cohesive_energy_eV_per_atom": 5.71, "band_gap_eV": 0.0, "states_at_fermi_level_per_eV_per_atom": 0.55, "unenhanced_sommerfeld_coefficient_mJ_per_K2_per_mol_of_atoms": 1.3, "density_g_per_cm3": 9.38, "volume_Å3_per_atom": 15.86, "magnetic_order": "none", "dimensions_of_bonding": 3, "is_polar": true, "nearest_neighbours_Å": {"Mo–Mo": 2.73, "Nb–Mo": 2.73, "Ti–Mo": 2.73}, "neighbours": {"Ti": "12 Mo (8 at 2.73 to 2.76 and 4 at 3.15 to 3.17 Å) and 2 Nb at 3.15 Å", "Nb": "12 Mo (8 at 2.73 to 2.75 and 4 at 3.17 to 3.18 Å) and 2 Ti at 3.15 Å", "Mo1": "10 Mo (6 at 2.73, 2 at 2.75 and 2 at 3.18 Å), 2 Ti at 3.17 Å and 2 Nb at 3.18 Å", "Mo2": "10 Mo (6 at 2.73, 2 at 2.76 and 2 at 3.18 Å), 2 Ti at 3.15 Å and 2 Nb at 3.17 Å", "Mo3": "2 Ti at 2.73 and 2.76 Å, 10 Mo (4 at 2.73 to 2.75 and 6 at 3.13 to 3.21 Å) and 2 Nb at 2.75 Å", "Mo4": "10 Mo (4 at 2.73 to 2.76 and 6 at 3.14 to 3.19 Å), 2 Nb at 2.73 and 2.75 Å and 2 Ti at 2.75 Å"}, "lowest_mixture_of_other_formulas": [{"formula": "TiMo4", "space_group": "R-3m", "share_of_atoms": 0.625, "formation_energy_eV_per_atom": -0.137, "structure_is_from": "OQMD"}, {"formula": "NbMo2", "space_group": "I4/mmm", "share_of_atoms": 0.375, "formation_energy_eV_per_atom": -0.114, "structure_is_from": "OQMD"}], "energy_above_that_mixture_meV_per_atom": 27}, "notes_on_the_results": {"notes": ["Another structure of this formula, one from OQMD in space group P4/mmm, lies 2 meV per atom below the crystal, which counts as a tie, and has nearly the same volume.", "No lower state came from starting with parallel spins."]}, "run_times": {"relaxation_and_ground_state": ["The learned potential PET-MAD, first guess at the structure, which DFT may not use (8 atoms): 16 s on 4 vCPUs (AMD EPYC).", "r²SCAN single point, 5 runs (8 atoms): from 20 s (240 k-points, light settings) to 63 s (672 k-points) on 4 vCPUs (Intel Xeon), summing to 3.3 min.", "r²SCAN relaxation, 2 runs (8 atoms): 25 s (672 k-points, 5 steps) and 38 s (288 k-points, 6 steps) on 16 vCPUs (Intel Xeon).", "r²SCAN single point with band energies (8 atoms, 360 k-points, bands at 283 k-points): 24 s on 16 vCPUs (Intel Xeon).", "Together these used 37 vCPU-minutes."]}}